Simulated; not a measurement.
{"reaction": "Ti(NMe2)4(OMe2) → Ti(NMe2)4 + Me2O", "what": "Loss of OMe2 from (dimethyl ether)tetrakis(dimethylamido)titanium as a neutral molecule, in the gas", "ligands": {"NMe2": "dimethylamido", "OMe2": "dimethyl ether"}, "about": "Each species is calculated as one uncharged molecule in vacuum, in its lowest form found, whatever its form in a real solid, liquid or vapour. Molecules are chosen to fill series, and some have never been made.", "series": ["Loss of OMe2 from M(NMe2)4(OMe2) as a neutral molecule, in the gas", "Loss of L from Ti(NMe2)4L as a neutral molecule, in the gas", "Loss of OMe2 from Ti(OMe2)Z4 as a neutral molecule, in the gas"], "method": {"program": "The DFT code, in Gaussian basis sets, with all electrons and scalar relativity (X2C).", "structures": "Shapes, conformers and spins were searched with the learned potential OrbMol-v2. The lowest few of each spin were then relaxed in PBE0-D3(BJ), which also gave the harmonic vibrations. That used x2c-TZVPPall on C and H, and the energies' basis on other atoms.", "energies": "Single points on those structures, each with a search for lower electronic states, in x2c-TZVPPall (quadruple zeta from K on) with added diffuse functions, and with no counterpoise correction. Open shells are unrestricted, and so is a singlet where that lowers it. Each species has the spin that is lowest in ωB97M-V, which is the main method. ωB97M(2) is a double hybrid.", "CCSD(T)": "On restricted Hartree–Fock orbitals, in x2c-TZVPPall, plus MP2's change on going to x2c-QZVPPall with added diffuse functions. Hf to Hg instead have cc-pwCVTZ-PP and cc-pwCVQZ-PP, with core potentials. The valence is correlated, with any shells just under it, and the rest is frozen. It isn't extrapolated to a complete basis.", "thermal_terms": "An ideal gas at 1 bar, of rigid rotors with PBE0-D3(BJ)'s unscaled harmonic vibrations. The entropy of modes under about 100 cm⁻¹ is damped by Grimme's formula. Only one conformer counts, so entropies and free energies of floppy molecules are rough. All the methods share these terms, and the spin–orbit shift.", "charges_and_bond_orders": "Intrinsic charges and spin populations come from the DFT code's own form of intrinsic atomic orbitals, and bond orders are Wiberg–Mayer indices in similar orbitals.", "spin_orbit_coupling": "Only degenerate radicals' first-order lowering is counted, from their PBE0 orbitals, or for a free atom from the DFT code's built-in PBE atom."}, "check_against_measurements": "This reaction counts as unchecked, as the check had too few cases like it. On 25 measured binding enthalpies of neutral ligands (mostly CO on transition metals, and amines and ethers on group 13), ωB97M-V is off by a mean of 13 kJ/mol (12%), and misses the marks that were set beforehand.", "check_of_the_search": "Of 139 random reactions that were searched again, with 2.5 times the effort and other random starts, 0 of 263 species and 2 of 32 saddles came out over 4 kJ/mol lower. The largest fall in a barrier was 41 kJ/mol (13%). The reaction enthalpies moved by a mean of 0.1 kJ/mol (0.04%). That leaves out 1 whose repeat hadn't ended.", "products_less_reactants": {"enthalpy_at_298_K_kJ_per_mol": {"ωB97M-V": 14.4, "PBE0-D3(BJ)": 13.6, "r²SCAN-D4": 12.6, "ωB97M(2)": 12.9, "CCSD(T)": 15.3}, "agreement": "The 5 values agree on its sign. They span 3 kJ/mol, or 19% of ωB97M-V's.", "its_parts_kJ_per_mol": {"ωB97M-V electronic energy": 20.3, "spin–orbit shift": 0.0, "PBE0-D3(BJ) zero-point energy": -3.9, "heating to 298 K": -2.0}, "PBE0-D3(BJ)_entropy_at_298_K_J_per_mol_K": 142, "ωB97M-V_Gibbs_energy_at_1_bar_kJ_per_mol": {"298 K": -28, "500 K": -60, "700 K": -92}, "D3(BJ)_dispersion's_part_of_PBE0's_value_kJ_per_mol": 19.0}, "the_broken_bond_in_PBE0-D3(BJ)": {"ligand": "OMe2", "binds": "not bonded to the centre", "distances_Å": {"Ti–O": 4.609}, "bond_order": 0.0, "ligand's_intrinsic_charge_e": 0.0, "ligand's_Bader_charge_e": -0.01, "electronic_energy_to_part_the_unrelaxed_fragments_kJ_per_mol": 22, "their_relaxation_afterwards_kJ_per_mol": {"the rest": -2, "the ligand": 0}}, "ceilings_on_the_rate": {"method": "A rough ceiling, as no path was searched: the equilibrium constant, times the rate at which the two products would rejoin if every collision of hard spheres 5 Å across did so, and at most kT/h. A barrier to rejoining, a change of spin or the need to line up makes the real rate lower, perhaps by powers of ten. It's the forward rate alone, in the high-pressure limit, so a small molecule at a reactor's pressure can be far slower, and a surface far faster. The rates aren't checked against measurements, and an error of 10 kJ/mol changes one 8-fold at 300 °C. The methods share their entropies, whose error can be tenfold too, and isn't in the spread.", "200 °C": "In every method it's at the cap that kT/h sets, 10^13.0 per s, so the energies don't limit it.", "300 °C": "In every method it's at the cap that kT/h sets, 10^13.1 per s, so the energies don't limit it.", "400 °C": "In every method it's at the cap that kT/h sets, 10^13.1 per s, so the energies don't limit it."}, "species": [{"species": "Ti(NMe2)4(OMe2)", "name": "(dimethyl ether)tetrakis(dimethylamido)titanium", "formula": "C10H30N4OTi", "spin": "singlet", "starts_relaxed": {"by the learned potential": 56, "by DFT, until clearly higher": 4}, "in_PBE0-D3(BJ)": {"bonds_to_the_centre": [{"ligand": "NMe2", "count": 2, "distances_Å": {"Ti–N": 1.913}, "bond_order": 0.93, "relaxed_force_constant_N_per_m": 288, "ligand's_intrinsic_charge_e": -0.35}, {"ligand": "NMe2", "count": 2, "distances_Å": {"Ti–N": 1.891}, "bond_order": 0.98, "relaxed_force_constant_N_per_m": 304, "ligand's_intrinsic_charge_e": -0.31}, {"ligand": "OMe2", "count": 1, "binds": "not bonded to the centre", "distances_Å": {"Ti–O": 4.609}, "bond_order": 0.0, "ligand's_intrinsic_charge_e": 0.0}], "angles_degrees": {"N–Ti–N": [106, 107, 108, 110, 111, 114]}, "centre's_charge_e": {"intrinsic": 1.32, "Bader": 2.12}, "dipole_moment_D": 1.08, "highest_filled_level_eV": -5.81, "orbital_gap_eV": 5.32, "zero_point_energy_kJ_per_mol": 1069.0, "entropy_at_298_K_J_per_mol_K": 729, "strongest_harmonic_infrared_bands_[cm⁻¹,km/mol]": [[991, 582], [1217, 220], [2963, 456], [2967, 502], [2999, 350]], "atoms_Å": "Ti 0.000 0.000 0.000; C -1.776 -1.015 -2.116; N -1.675 -0.510 -0.771; C -2.966 -0.311 -0.169; H -2.326 -1.968 -2.155; H -2.312 -0.314 -2.774; H -0.785 -1.182 -2.541; H -2.870 0.059 0.854; H -3.545 -1.246 -0.127; H -3.570 0.415 -0.733; C 1.277 -2.492 -0.391; N 1.390 -1.085 -0.683; C 2.531 -0.765 -1.494; H 1.161 -3.092 -1.306; H 2.163 -2.869 0.140; H 0.412 -2.701 0.247; H 2.492 -1.278 -2.467; H 3.470 -1.067 -1.009; H 2.574 0.308 -1.682; C -0.319 2.507 -1.638; N 0.336 1.774 -0.590; C 1.352 2.552 0.074; H -0.800 3.419 -1.255; H 0.392 2.823 -2.416; H -1.087 1.895 -2.112; H 2.146 2.860 -0.622; H 0.937 3.469 0.519; H 1.820 1.976 0.876; C 0.790 -0.798 2.813; N -0.005 -0.012 1.910; C -0.795 0.978 2.595; H 0.167 -1.322 3.552; H 1.498 -0.172 3.377; H 1.366 -1.549 2.272; H -1.546 0.519 3.256; H -0.171 1.634 3.219; H -1.326 1.617 1.883; C -1.977 -3.186 2.384; O -1.402 -4.122 1.513; C -2.028 -4.118 0.259; H -1.849 -2.162 2.012; H -3.050 -3.379 2.524; H -1.475 -3.281 3.346; H -1.953 -3.134 -0.220; H -3.090 -4.386 0.343; H -1.526 -4.858 -0.364"}}, {"species": "Ti(NMe2)4", "name": "tetrakis(dimethylamido)titanium (TDMAT)", "formula": "C8H24N4Ti", "spin": "singlet", "starts_relaxed": {"by the learned potential": 32, "by DFT, until clearly higher": 1}, "in_PBE0-D3(BJ)": {"bonds_to_the_centre": [{"ligand": "NMe2", "count": 4, "distances_Å": {"Ti–N": 1.903}, "bond_order": 0.95, "relaxed_force_constant_N_per_m": 297, "ligand's_intrinsic_charge_e": -0.33}], "angles_degrees": {"N–Ti–N": [109, 110]}, "centre's_charge_e": {"intrinsic": 1.33, "Bader": 2.12}, "dipole_moment_D": 0.01, "highest_filled_level_eV": -5.78, "orbital_gap_eV": 5.34, "zero_point_energy_kJ_per_mol": 855.4, "entropy_at_298_K_J_per_mol_K": 607, "strongest_harmonic_infrared_bands_[cm⁻¹,km/mol]": [[601, 274], [993, 619], [1292, 217], [2964, 1028], [2997, 401]], "atoms_Å": "Ti 0.000 0.000 0.000; C -1.361 -0.550 -2.479; N -1.520 -0.034 -1.143; C -2.874 0.354 -0.856; H -2.006 -1.423 -2.659; H -1.615 0.203 -3.240; H -0.328 -0.861 -2.655; H -3.223 1.143 -1.538; H -2.958 0.728 0.165; H -3.569 -0.493 -0.962; C 0.162 -2.879 -0.083; N 0.926 -1.658 -0.118; C 2.335 -1.890 -0.283; H 0.453 -3.517 0.764; H -0.906 -2.666 0.014; H 0.300 -3.472 -0.999; H 2.879 -0.946 -0.318; H 2.549 -2.435 -1.215; H 2.746 -2.490 0.542; C 1.137 2.187 -1.745; N 1.159 1.412 -0.535; C 2.191 1.835 0.377; H 0.338 1.847 -2.404; H 2.087 2.108 -2.294; H 0.972 3.255 -1.540; H 2.161 1.245 1.298; H 3.194 1.717 -0.060; H 2.080 2.893 0.657; C -0.596 -0.659 2.886; N -0.565 0.277 1.796; C -0.994 1.596 2.184; H -0.255 -1.642 2.559; H 0.053 -0.338 3.715; H -1.610 -0.770 3.296; H -0.932 2.290 1.341; H -2.036 1.597 2.539; H -0.374 2.004 2.996"}}, {"species": "Me2O", "name": "dimethyl ether", "formula": "C2H6O", "smiles": "COC", "spin": "singlet"}], "notes_on_the_results": {"remarks": ["In the lowest form found, OMe2 is only loosely held, over 1.3 times the sum of the covalent radii from the centre."]}, "run_times": ["search over shapes, conformers and spins, with the learned potential OrbMol-v2, 3 runs (9 to 46 atoms): 13 to 1,257 s each on 4 vCPUs (AMD EPYC).", "PBE0-D3(BJ) relaxations and vibrations, in the DFT code, 2 runs (37 to 46 atoms): 271 to 2,272 s each on 16 vCPUs (AMD EPYC).", "single points in four functionals, with PBE0's charges and bond orders, in the DFT code, 2 runs (37 to 46 atoms): 185 to 548 s each on 16 vCPUs (AMD EPYC).", "PBE0-D3(BJ) relaxations and vibrations, in the DFT code (9 atoms): 11 s on 4 vCPUs (AMD EPYC).", "single points in four functionals, with PBE0's charges and bond orders, in the DFT code (9 atoms): 22 s on 4 vCPUs (AMD EPYC).", "CCSD(T) in a triple-zeta basis, and MP2 in a quadruple-zeta one, in the DFT code (46 atoms): 248 s on one H200.", "CCSD(T) in a triple-zeta basis, and MP2 in a quadruple-zeta one, in the DFT code (37 atoms): 105 s on one H100.", "CCSD(T) in a triple-zeta basis, and MP2 in a quadruple-zeta one, in the DFT code (9 atoms): 9 s on 8 vCPUs (AMD EPYC).", "PBE0-D3(BJ) single points of the two unrelaxed fragments, in the DFT code (37 atoms): 40 s on 16 vCPUs (AMD EPYC)."]}